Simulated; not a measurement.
{"formula": "Ce2O3", "space_group": "P-3m1", "property": "the gap and the moments in a hybrid functional", "method": {"name": "a hybrid functional, starting from the crystal as relaxed in r²SCAN+U (U = 1 eV on Ce)", "program": "dft", "settings": {"hybrid": "r2SCANh"}, "run_in": "r²SCANh", "as_run": ["The DFT code calculated the crystal as relaxed in r²SCAN+U, with no atom moved and in its magnetic order, in r²SCANh, which has 10% exact exchange at every range, with the rest of exchange and correlation from r²SCAN."], "in_general": "Bands and any moments are made self-consistent in the hybrid from the ground state's magnetic order, with atoms held and without spin–orbit coupling. The less a crystal screens, the more exact exchange it needs. In our tests against 125 nonmagnetic solids' measured gaps, HSE06 was mostly nearer where PBE0 gave under 5 eV, which averaged 0.5 too wide. PBE0 was nearer above. Beyond 6.5 eV both fell short. The DFT code gives the levels and the moments, and our own scripts find the band edges among them.", "caveats": ["A structure of 1926 has it in P321. This is the accepted one, in P-3m1."]}, "notes": ["The DFT code calculated the crystal as relaxed in r²SCAN+U, with no atom moved and in its magnetic order, in r²SCANh, which has 10% exact exchange at every range, with the rest of exchange and correlation from r²SCAN."], "structure": {"cell": {"a": 3.877, "c": 6.091}, "sites": [["Ce", "2d", "1/3", "2/3", 0.2458], ["O", "1a", 0, 0, 0], ["O", "2d", "1/3", "2/3", 0.6457]], "relaxed_in": "r²SCAN+U (U = 1 eV on Ce)", "starting_structure": "a calculated one from the Materials Project"}, "values": {"band_gap_by_r²SCANh_in_eV": 2.1}, "notes_on_the_results": {"notes": ["Band gap (r²SCANh): 2.10 eV, direct, at K. r²SCAN+U's own gap is 1.33 eV, and direct.", "Moments in r²SCANh: Ce 0.92 (0.92 before) μB, with a net moment of 0.00 μB per formula unit."]}, "run_times": {"this_calculation": ["r²SCANh single point with band energies (5 atoms, 108 k-points, bands at 2 k-points, spin-polarised): 25 s on 16 vCPUs (AMD EPYC)."]}}